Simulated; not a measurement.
{"formula": "Cu6SnWS8", "space_group": "F-43m", "property": "point defect", "of": {"defect": "Sm on Cu's site"}, "method": {"name": "r²SCAN supercell at one k-point, searched from several starting structures in PBEsol, corrected for its size, and set against HSE06's band edges, with the 4f electrons of Sm held in the core, as many as Sm³⁺ has", "program": "VASP 6.6.1, with our DFT code for the band edges and the permittivity, and pydefect 0.10.1 for the correction", "known_error": "This sort of defect wasn't checked systematically, but donors' levels deeper than 0.1 eV were 0.4 eV from measured ones on average, and anion vacancies' 0.6 eV; any level at which the 4f shell of Sm gains or loses an electron is missing, and so is any charge that needs one; formation energies were 0.5 eV off for Schottky and Frenkel pairs, nearly all in halides, and a like calculation of neutral oxygen vacancies was 0.8 eV off."}, "notes": ["Charges from +2 to 0 were calculated, in a supercell of 64 atoms whose images lie 10.8 Å apart. There, at one mean-value k-point, away from Γ, VASP relaxed nine defect structures with PBEsol, and then, with r²SCAN, the best at each charge that the defect held. A relaxation stops, often at its first step in the second functional, once it is predicted to gain under 4 meV more in the first or 8 meV in the second, and that gain is counted. One that runs out of steps may have up to 50 meV left. The size correction (after Kumagai and Oba) uses a static permittivity of 8.4.", "Only the nearest neighbours are listed, so longer bonds may be left out.", "The remaining notes are on the crystal's structure and ground state.", "r²SCAN puts Cu's and Ag's filled d levels too high, so such a compound's gap is typically 0.6 to 1.1 eV too narrow, and can close."], "caution": "Some of these results are doubtful; see the notes after them.", "values": {"host_band_gap_eV": 1.6, "stable_charges": [2, 1, 0], "further_charges_may_be_stable": true, "transition_levels": [{"charges": "+2/+1", "above_valence_band_eV": 0.95, "below_conduction_band_eV": 0.65}, {"charges": "+1/0", "above_valence_band_eV": 1.31, "below_conduction_band_eV": 0.29}], "formation_energy_with_fermi_level_at_valence_band_top_eV": {"+2": 0.82, "+1": 1.77, "0": 3.08}, "formation_energy_with_fermi_level_in_mid_gap_eV": 2.42, "growth_for_these_energies": {"favours_the_defect": "most", "chemical_potentials_from_elements_at_0_K_eV": {"Sm": -4.83, "Cu": 0.0}, "in_equilibrium_with": ["elemental Cu", "solid WS₂ from the Materials Project", "solid Cu₃SnS₄ from Alexandria", "solid SmCuS₂ from the Materials Project"]}, "unpaired_electrons_outside_4f_shells": {"+2": 0, "+1": 1, "0": 0}, "capture_of_a_carrier": {"charge_before": 1, "captures": "hole", "zero_phonon_line_eV": 0.95, "relaxation_energy_eV": 0.75, "mean_phonon_energy_meV": 14, "huang_rhys_factor": 54.3, "classical_barrier_to_nonradiative_capture_eV": 0.01, "emission_peak_if_radiative_eV": null, "emission_width_at_300_K_eV": null}}, "structure": {"cell": {"a": 10.808}, "sites": [["Cu", "24f", 0.2515, 0, 0], ["Sn", "4c", 0.25, 0.25, 0.25], ["W", "4a", 0, 0, 0], ["S", "16e", 0.3803, 0.3803, 0.3803], ["S", "16e", 0.8795, 0.8795, 0.8795]], "relaxed_in": "r²SCAN", "starting_structure": "a calculated one from the Materials Cloud three-dimensional crystals database, as copied in the data set Massive Atomic Diversity"}, "ground_state": {"method": "r²SCAN", "program": "our DFT code", "energy_above_hull_meV_per_atom": 0, "magnetic_order": "none"}, "notes_on_the_results": {"notes": ["Aligned by the mean electrostatic potential, HSE06's valence-band top lies 0.66 eV below r²SCAN's, and its conduction-band bottom 0.14 eV above r²SCAN's, whose gap is 0.80 eV with the supercell's settings. These values leave out spin–orbit coupling, which narrows the ground state's gap by 0.03 eV. Unless it is said below, a deep level stays put while those edges move, so its depth changes by that edge's shift.", "At a charge of +2, it has 5 S at 2.64 to 3.10 Å and 2 Cu at 2.99 Å, where Cu had 4 S at 2.31 Å and 1 W at 2.72 Å (of which 1 W is now 3.70 Å away and 1 S is now 3.46 Å away), and lies 1.6 Å off the site. At a charge of +1, with one unpaired electron and 62% of the atoms' spin on one W, it has 4 S at 2.63 to 2.75 Å, where Cu had 4 S at 2.31 Å and 1 W at 2.72 Å (of which 1 W is now 3.21 Å away), and lies 0.5 Å off the site. At a charge of 0, it has 4 S at 2.63 to 2.68 Å and 1 W at 3.05 Å, where Cu had 4 S at 2.31 Å and 1 W at 2.72 Å, and lies 0.3 Å off the site.", "At a charge of +1 the defect can capture a hole from the valence-band top, which frees 0.95 eV. The atoms then move, by 15.2 amu^½ Å in mass-weighted distance, and give 0.75 eV to phonons, so the emission peaks at 0.20 eV. Of that relaxation, 0.08 eV is the correction for the cell's size, mostly for the ions' polarisation beyond it. The motion and its forces are only those within the cell. By the forces that set off that motion, the phonons' mean energy is 14 meV, and so the Huang–Rhys factor is 54. That makes the band 0.24 eV wide at half its height in the cold, and 0.47 eV at 300 K. The two states' parabolas cross 0.01 eV up, which is the classical barrier to capture without light. Any error in HSE06's gap passes into these energies. Stiff modes rule the phonons' mean energy, so the Huang–Rhys factor is a lower bound. This isn't the light of a transition within Sm's own d or f shells, which wasn't calculated. By these energies so much of what the capture frees goes to phonons that it would hardly give light, so its peak and width are only for information. In our tests in GaN, this method's emission peaks were 0.15 to 0.9 eV too low.", "The 4f electrons of Sm are held in the core, so any band edge, level or trapping that they would bring is left out. No run was made at a negative charge, since the search stops where PBEsol shows no level of the defect's own for more electrons, so such a state isn't ruled out. Not every starting structure settled in the search for a distortion that traps an electron at a charge of +2, so a lower state at a charge of +1 may have been missed.", "These further numbers aren't settled. At a charge of +1 the search for a trapped electron found one that is bound by 0.86 eV, but without the electron that structure relaxes in PBEsol to 0.39 eV below the counted one at +2. The distortion that traps the electron costs 0.38 eV, so that its light would peak at 0.36 eV.", "The remaining notes are on the crystal's structure and ground state.", "Learned potentials relaxed some other structures of this formula and put them higher, and DFT didn't calculate them, so one may still be lower."]}, "run_times": {"this_property": ["Our DFT code, r²SCAN single point (16 atoms, 3×3×3 k-mesh): 11 s on 4 vCPUs (AMD EPYC).", "Our DFT code, HSE06 single point (16 atoms, 4×4×4 k-mesh): 38 s on 16 vCPUs (AMD EPYC).", "Our DFT code, r²SCAN single point with band energies (16 atoms, 4×4×4 k-mesh, bands at 4 k-points): 13 s on 4 vCPUs (AMD EPYC).", "Our DFT code, r²SCAN DFPT Γ-point phonons, permittivity and Born charges with their ground state (16 atoms, 5×5×5 k-mesh, further k-points of its own for the field's response): 98 s on 16 vCPUs (AMD EPYC).", "pydefect, finite-size charge corrections, 15 runs: 2 to 5 s each on 4 vCPUs (AMD EPYC), summing to 45 s.", "Its runs, timed or not, include those on the perfect crystal, and any on an element, but not those behind its hull of competing phases."]}}